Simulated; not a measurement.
{"formula": "ZnSb2O6", "space_group": "P4_2/mnm", "property": "point defect", "of": {"defect": "Sb on Zn's site"}, "method": {"name": "DD-RSH-CAM supercell at one k-point, with the atoms held where r²SCAN left them after a search in PBEsol, and corrected for its size", "program": "VASP 6.6.1, with our DFT code for the band gap and the permittivities, and pydefect 0.10.1 for the correction"}, "notes": ["Charges from +3 to +1 were calculated, in a supercell of 90 atoms whose images lie 10.4 Å apart. There, at one mean-value k-point, away from Γ, VASP relaxed ten defect structures with PBEsol, and then, with r²SCAN, the best at each charge that the defect held. A relaxation stops, often at its first step in the second functional, once it is predicted to gain under 4 meV more in the first or 8 meV in the second, and that gain is counted. One that runs out of steps may have up to 50 meV left. The size correction (after Kumagai and Oba) uses a static permittivity of 10.0 to 12.6 by axis.", "VASP then ran DD-RSH-CAM on three of the defect's structures and on the perfect cell, with the atoms held. Those are the states that were stable in r²SCAN or might become so, and the hybrid hasn't tested any other charge. The valence-band top is the perfect cell's highest level, moved by r²SCAN's step from its k-point to the true top, and the gap of 4.1 eV is DD-RSH-CAM's by our DFT code. These values leave out spin–orbit coupling, which hardly changes the ground state's gap. DD-RSH-CAM's share of exact exchange falls from 100% at short range to 24% at long range, which is the inverse of the crystal's electronic permittivity, and is half way between at 0.3 Å.", "The remaining notes are on the crystal's structure and ground state.", "The gap of an oxide of Zn, Cd, In or tetravalent Sn in r²SCAN is often half the real one."], "caution": "Some of these results are doubtful; see the notes after them.", "structure": {"cell": {"a": 4.682, "c": 9.294}, "sites": [["Zn", "2a", 0, 0, 0], ["Sb", "4e", 0, 0, 0.3322], ["O", "4f", 0.3111, 0.3111, 0], ["O", "8j", 0.3007, 0.3007, 0.3267]], "relaxed_in": "r²SCAN", "starting_structure": "a measured one from the Crystallography Open Database"}, "values": {"stable_charges": null, "transition_levels": null}, "ground_state": {"method": "r²SCAN", "program": "our DFT code", "energy_above_hull_meV_per_atom": 0, "magnetic_order": "none"}, "notes_on_the_results": {"notes": ["Its levels in DD-RSH-CAM aren't settled, since at a charge of +2 and +1 a carrier has a wide orbital, which in so small a cell gains up to 0.4 eV too much by exchange with itself.", "Counting from the valence-band top, the study from r²SCAN's energies, in HSE06's gap of 2.8 eV, has (+3/+2) not settled; (+2/+1) not settled; (+1/0) not settled. Not all of that study's levels are settled.", "These further numbers aren't settled. By DD-RSH-CAM's own states, at +3, +2 and +1, (+3/+2) lies 0.39 eV below the conduction-band bottom, and (+2/+1) lies 0.25 eV below the conduction-band bottom. The energy of an electron in a wide orbital depends on the cell. At its one k-point, the perfect crystal's lowest empty level lies 0.91 eV above the conduction-band bottom, and the electron gains up to 0.42 eV by exchange with itself."], "on_the_method": {"known_error": "This sort of defect wasn't checked systematically, but donors' levels deeper than 0.1 eV were 0.4 eV from measured ones on average, and anion vacancies' 0.2 eV."}}, "run_times": {"this_property": ["Our DFT code, r²SCAN DFPT permittivity and Born charges with their ground state (18 atoms, 64 k-points, further k-points of its own for the field's response): 34 s on 16 vCPUs (AMD EPYC).", "Our DFT code, RPA@r²SCAN dielectric matrix at one q-point with its ground state (18 atoms, 4 k-points, 850 empty bands, 150 eV screening cutoff): 31 s on 16 vCPUs (AMD EPYC).", "Our DFT code, DD-RSH-CAM single point (18 atoms, 75 k-points): 25 s on 16 vCPUs (AMD EPYC).", "Our DFT code, DD-RSH-CAM's screened stand-in single point with band energies (18 atoms, 75 k-points, bands at 2 k-points): 97 s on 16 vCPUs (AMD EPYC).", "Our DFT code, r²SCAN single point (18 atoms, 75 k-points): 7 s on 4 vCPUs (Intel Xeon 6975P-C).", "Our DFT code, HSE06 single point with band energies (18 atoms, 75 k-points, bands at 2 k-points): 68 s on 16 vCPUs (AMD EPYC).", "Our DFT code, r²SCAN single point with band energies (18 atoms, 108 k-points, bands at 4 k-points): 11 s on 4 vCPUs (Intel Xeon Platinum 8488C).", "Our DFT code, r²SCAN DFPT Γ-point phonons, permittivity and Born charges with their ground state (18 atoms, 64 k-points, further k-points of its own for the field's response): 2.4 min on 4 vCPUs (AMD EPYC).", "pydefect, finite-size charge corrections, 19 runs: 2 to 5 s each on 4 vCPUs, summing to 49 s.", "Its runs, timed or not, include those on the perfect crystal, and the semilocal search for the defect's structures."]}}